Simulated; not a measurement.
{"formula": "YIn2PuSe4", "space_group": "P2/m", "property": "effective masses", "method": {"name": "r²SCAN+rVV10 without spin–orbit coupling or phonons, as the bare bands' conductivity masses, averaged over each edge's carriers at 300 K", "program": "The DFT code and BoltzTraP2 26.3.1", "known_error": "We have no test on magnets or on bands as narrow as its electrons', whose masses depend strongly on the functional, and whose real carriers often hop as small polarons."}, "notes": ["A carrier's mass is the harmonic mean over directions.", "The distance to the next band is the least at one k-point, among the states within 0.1 eV of the edge.", "The moments are held in their order, which a real crystal may have lost at 300 K. Another order, even of nearly the same energy, can halve or double a heavy mass.", "Values are capped at 50 mₑ. A heavier mass is only rough, and the interpolation's noise can make it far too light.", "In reality an actinide's 5f bands are much changed by spin–orbit coupling and by correlation, which are left out, so the figures for any edge that is made of them are only a rough guide.", "The remaining notes are on the crystal's structure and ground state.", "A partly filled 5f shell has several states in r²SCAN, and a calculation can end in one that is up to 0.1 eV per atom above the lowest, with another gap and another ranking of the magnetic orders.", "r²SCAN puts the filled 5f levels of plutonium too high and the empty ones too low, so the real gap may be much wider than r²SCAN's.", "r²SCAN+rVV10 can choose the wrong magnetic order, or give one to a crystal that really has none."], "caution": "Some of these results are doubtful; see the notes after them.", "structure": {"cell": {"a": 7.247, "b": 4.149, "c": 7.989, "beta": 107.31}, "sites": [["Y", "1a", 0, 0, 0], ["In", "1f", 0, 0.5, 0.5], ["In", "1g", 0.5, 0, 0.5], ["Pu", "1e", 0.5, 0.5, 0], ["Se", "2m", 0.2569, 0, 0.7874], ["Se", "2n", 0.2313, 0.5, 0.2105]], "relaxed_in": "r²SCAN+rVV10", "starting_structure": "a calculated one from the Alexandria database"}, "values": {"electron_mass_mₑ": 20, "electron_masses_by_direction_mₑ": {"along b": 8.5, "along c": 40, "normal to the bc plane": "over 50"}, "electron_density_of_states_mass_mₑ": 19, "effective_density_of_conduction_states_at_300_K_per_cm3": 2.1e+21, "distance_to_the_next_conduction_band_of_its_spin_eV": 0.0, "hole_mass_mₑ": 0.43, "hole_masses_by_direction_mₑ": {"at 8° from the normal to the ab plane": 0.25, "at 8° from a": 0.65, "along b": 0.75}, "hole_density_of_states_mass_mₑ": 0.46, "effective_density_of_valence_states_at_300_K_per_cm3": 7.9e+18, "distance_to_the_next_valence_band_of_its_spin_eV": 0.17}, "ground_state": {"method": "r²SCAN+rVV10", "program": "dft", "energy_above_hull_meV_per_atom": 61, "magnetic_order": "antiferromagnetic"}, "notes_on_the_results": {"notes": ["Electrons: 8.47 mₑ along b, 40.5 along c and 150 normal to the bc plane, with a harmonic mean of 20.0. Their density-of-states mass, with all bands and valleys, is 19.2 mₑ. At the edge's own wavevector, the next band of its spin lies 0.05 eV higher. Among the states within 0.1 eV of the edge, that vertical distance falls to zero.", "The gap of these bands, 0.61 eV, is well under HSE06's, 1.43, so a light band's mass is probably too light.", "The magnetic cell is twice as large as the crystal's primitive cell. That folds the bands, so the next band can be the same one, brought from another wavevector.", "The remaining notes are on the crystal's structure and ground state.", "The ground state's moments on plutonium are the spins alone, without the orbital moments that spin–orbit coupling brings. The real moments on plutonium, and their order, may be quite different, or they may vanish."]}, "run_times": {"this_property": ["r²SCAN+rVV10 single point with band energies, 6 runs (16 atoms, 84 k-points, spin-polarised): from 78 s (bands at 164 k-points) to 5.8 min (bands at 263 k-points) on 16 vCPUs, summing to 20 min.", "BoltzTraP2, band interpolation and Boltzmann transport (16 atoms, 14 bands, 579 irreducible k-points): 17 s on 4 vCPUs (AMD EPYC).", "Together these used 5.3 vCPU-hours."]}}